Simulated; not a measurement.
{"formula": "Ti3Cr3Si5", "space_group": "C2/m", "property": "magnetic moments under pressure", "method": {"name": "r²SCAN, from cells of slightly less and more volume with the shape and atoms relaxed, at 0 K", "program": "dft", "known_error": "In our tests of r²SCAN on three strongly magnetic metals, the net moment's fall with pressure was within 12% of the measured one in two of them, but three times too small in YFe₂, and in 29 crystals whose d ln m/d ln V was 1 or more, another meta-GGA found no magnetic order in half, and typically differed by a factor of two in the rest."}, "notes": ["The remaining notes are on the crystal's structure and ground state.", "r²SCAN puts the magnetic metals Cr, Fe and Co too low in energy beside many of their compounds, so one that has been made can seem unstable, most of all where that element is among its competing phases.", "r²SCAN can give a metal moments that are too large, or that the real one lacks, and can choose the wrong order."], "caution": "Some of these results are doubtful; see the notes after them.", "values": {"log_moment_slope_with_log_volume": 12.1, "hydrostatic_bulk_modulus_GPa": 139}, "structure": {"cell": {"a": 17.57, "b": 4.836, "c": 7.559, "beta": 115.09}, "sites": [["Ti", "4i", 0.0661, 0, 0.8117], ["Ti", "4i", 0.1413, 0, 0.249], ["Ti", "4i", 0.3577, 0, 0.9741], ["Cr", "4i", 0.4382, 0, 0.6836], ["Cr", "8j", 0.1908, 0.2472, 0.6898], ["Si", "4g", 0, 0.2564, 0], ["Si", "4i", 0.0662, 0, 0.477], ["Si", "4i", 0.2177, 0, 0.0127], ["Si", "4i", 0.2884, 0, 0.5828], ["Si", "4i", 0.4355, 0, 0.3564]], "relaxed_in": "r²SCAN", "starting_structure": "a calculated one from the Alexandria database"}, "ground_state": {"method": "r²SCAN", "program": "dft", "energy_above_hull_meV_per_atom": 19, "magnetic_order": "antiferromagnetic", "kind_of_order_is_decided_in_this_method": false}, "notes_on_the_results": {"notes": ["With 2% less and more volume (steps of 0.02 in ln V), and the shape and atoms relaxed, in the same magnetic order, the pressure changes by +2.94 and −2.61 GPa, which is a bulk modulus of 139 GPa. Each 1% of volume changes a by 0.30%, b by 0.38% and c by 0.32%, and the angles too.", "The integral of the spin density's size, which is 0.42 μB per atom, changes by −28.24% when squeezed and by +20.05% when stretched, so d ln m/d ln V is 12.07.", "Its elastic constants didn't settle whether the structure is mechanically stable, and these results are for it with its symmetry kept.", "The remaining notes are on the crystal's structure and ground state.", "The magnetic order is undecided, since the lowest states are too close to rank with confidence.", "In its magnetic order, a distortion shifts atoms by up to 0.01 Å, which is averaged out in the structure that is given."]}, "run_times": {"this_property": ["r²SCAN relaxation in a fixed cell, 9 runs (22 atoms, 330 k-points, spin-polarised): from 9.6 min (3 steps) to 44 min (5 steps) on 16 vCPUs (Intel Xeon), summing to 2.8 h."]}}